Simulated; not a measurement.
{"formula": "V2MoSe2S4", "space_group": "P3m1", "property": "surface energy and work function", "of": {"face": "(0 0 0 1)", "terminations": ["S, with V at 1.47 Å, S at 2.94 Å, S at 6.06 Å, V at 7.53 Å, S at 9.00 Å and Se at 12.17 Å beneath it as cut", "Se, with Mo at 1.69 Å, Se at 3.38 Å and S at 6.54 Å beneath it as cut"]}, "method": {"name": "r²SCAN+rVV10 on a slab", "program": "dft", "known_error": "In our r²SCAN tests on four faces of Fe and Ni, work functions were 0.25 to 1.0 eV too low, and Fe's mean surface energy matched measurement; other magnets' are untested."}, "notes": ["The slab was started in the crystal's magnetic order, and no other was tried at the face.", "The surface stress is rough: in our test on one face of a metal, it went from 0.8 to 1.9 N/m with the mesh and the thickness.", "Layers, chains or molecules can stay where the learned potential left them, with forces under the limit, so the outer atoms' moves are unsure.", "The moments are sizes, for each element's outermost atoms, however deep those lie. Each is within a sphere whose radius is about 0.4 of its atom's shortest bond, so a change in that bond at the face changes the value by that alone.", "The cut breaks no bond between nearest neighbours.", "The slab's two sides differ, so its energy and stress are their means, and any pair of numbers is in the order of the terminations.", "The slab is bare and stoichiometric. A learned potential (PET-OMat) chose its cut and starting positions, from which r²SCAN+rVV10 relaxed it, with its middle held. A reconstruction may have been missed, and no other thickness was tried.", "The remaining notes are on the crystal's structure and ground state.", "r²SCAN+rVV10 can give a metal moments that are too large, or that the real one lacks, and can choose the wrong order."], "caution": "The crystal's structure or ground state is in some doubt; see the notes after the results.", "structure": {"cell": {"a": 3.221, "c": 19.275}, "sites": [["V", "1a", 0, 0, 0], ["V", "1b", "1/3", "2/3", 0.3143], ["Mo", "1a", 0, 0, 0.6426], ["Se", "1b", "1/3", "2/3", 0.555], ["Se", "1b", "1/3", "2/3", 0.7301], ["S", "1a", 0, 0, 0.2381], ["S", "1a", 0, 0, 0.3906], ["S", "1b", "1/3", "2/3", 0.0763], ["S", "1b", "1/3", "2/3", 0.9237]], "relaxed_in": "r²SCAN+rVV10", "starting_structure": "a calculated one from the Alexandria database", "slab": {"atoms": 9, "thickness_A": 19.3, "surface_cell": {"a": 3.22, "b": 3.22, "gamma": 120.0}}}, "values": {"mean_surface_energy_J_per_m2": 0.13, "cleavage_energy_meV_per_A2": 16.3, "work_function_eV": [5.98, 5.4], "mean_tensile_surface_stress_averaged_over_directions_N_per_m": 0.0, "outer_atoms_move_out_from_slab_middle_A": [{"S": 0.01}, {"Se": 0.0}], "moment_within_spheres_of_topmost_atoms_μB": [{"V": 0.94}, {"V": 0.92}], "their_moment_within_spheres_in_the_crystal_μB": [{"V": 0.94}, {"V": 0.93}]}, "ground_state": {"method": "r²SCAN+rVV10", "program": "dft", "energy_above_hull_meV_per_atom": 56, "magnetic_order": "ferrimagnetic", "kind_of_order_is_decided_in_this_method": false}, "notes_on_the_results": {"notes": ["The slab has a gap of 0.12 eV, at whose middle the Fermi level is taken.", "Another cut of this face gives 0.18 J/m², as the mean of its two sides.", "The remaining notes are on the crystal's structure and ground state.", "The magnetic order is undecided, since the lowest states are too close to rank with confidence. Its opposed V moments are equal, as in an antiferromagnet, and it counts as ferrimagnetic only because no symmetry relates their sites.", "The ground state's bands, in r²SCAN+rVV10, touch or overlap only slightly, and that functional can close a real gap."]}, "run_times": {"this_property": ["The learned potential PET-OMat, first guess at the structure, which DFT may not use (9 atoms): 17 s on 4 vCPUs (AMD EPYC).", "The learned potential PET-OMat, screening and relaxations of candidate slabs (at most 96 atoms, 15 faces): 3.0 min on 16 vCPUs (Intel Xeon).", "r²SCAN+rVV10 relaxation in a fixed cell, 2 runs (9 atoms, 144 k-points, spin-polarised, cell with vacuum): 17 s (3 steps) and 31 s (4 steps) on 16 vCPUs.", "r²SCAN+rVV10 single point, 3 runs (9 atoms, spin-polarised): from 8 s (289 k-points, cell with vacuum) to 38 s (1,156 k-points) on 16 vCPUs, summing to 57 s.", "r²SCAN+rVV10 single point with band energies, 2 runs (9 atoms, 289 k-points, bands at 19 k-points, spin-polarised, cell with vacuum): 16 to 29 s each on 16 vCPUs.", "Together these used 90 vCPU-minutes.", "These runs were for 2 cuts of its faces together."]}}